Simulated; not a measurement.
{"formula": "AgMnCl3", "space_group": "R-3", "property": "effective masses", "method": {"name": "r²SCAN+U without spin–orbit coupling or phonons, as the bare bands' conductivity masses, averaged over each edge's carriers at 300 K", "program": "The DFT code and BoltzTraP2 26.3.1"}, "notes": ["A carrier's mass is the harmonic mean over directions.", "The distance to the next band is the least at one k-point, among the states within 0.1 eV of the edge.", "Spin–orbit coupling splits a degenerate valence top, and can make the holes' density-of-states mass lighter.", "The moments are held in their order, which a real crystal may have lost at 300 K. Another order, even of nearly the same energy, can halve or double a heavy mass.", "These masses can depend strongly on the U, and with the same U two codes differed by a quarter in one of our tests. Real carriers in such a crystal may hop as small polarons, which are left out.", "The remaining notes are on the crystal's structure and ground state.", "In our tests on five chlorides and bromides, the gap in r²SCAN with a U was up to 1.5 eV too narrow.", "r²SCAN+U can choose the wrong magnetic order, or give one to a crystal that really has none."], "caution": "Some of these results are doubtful; see the notes after them.", "structure": {"cell": {"a": 6.594, "c": 18.2}, "sites": [["Ag", "6c", 0, 0, 0.1384], ["Mn", "6c", 0, 0, 0.3392], ["Cl", "18f", 0.0094, 0.3709, 0.9204]], "relaxed_in": "r²SCAN+U (U = 1.7 eV on Mn)", "starting_structure": "a calculated one, made by putting other elements into a structure from the Materials Project or the Crystallography Open Database and relaxing it with the learned potential PET-OMat"}, "values": {"electron_mass_mₑ": 0.38, "electron_density_of_states_mass_mₑ": 0.37, "effective_density_of_conduction_states_at_300_K_per_cm3": 5.6e+18, "distance_to_the_next_conduction_band_of_its_spin_eV": 0.93, "hole_mass_mₑ": 4.8, "hole_masses_by_direction_mₑ": {"in the ab plane": 3.5, "along c": 25}, "hole_density_of_states_mass_mₑ": 7.9, "effective_density_of_valence_states_at_300_K_per_cm3": 5.6e+20, "distance_to_the_next_valence_band_of_its_spin_eV": 0.0}, "ground_state": {"method": "r²SCAN+U", "program": "dft", "energy_above_hull_meV_per_atom": 7, "magnetic_order": "antiferromagnetic"}, "notes_on_the_results": {"notes": ["Two bands of one spin meet at the valence top, to within 5 meV.", "The magnetic cell is twice as large as the crystal's primitive cell. That folds the bands, so the next band can be the same one, brought from another wavevector."], "on_the_method": {"known_error": "We have no test on magnets or on bands as narrow as its holes', whose masses depend strongly on the functional and the U, and whose real carriers often hop as small polarons."}}, "run_times": {"this_property": ["r²SCAN+U single point with band energies, 6 runs (20 atoms, 98 k-points, spin-polarised): from 16 s (bands at 1 k-point) to 2.2 min (bands at 320 k-points) on 16 vCPUs, summing to 5.9 min.", "BoltzTraP2, band interpolation and Boltzmann transport (20 atoms, 18 bands, 204 irreducible k-points): 7 s on 4 vCPUs (Intel Xeon).", "Together these used 95 vCPU-minutes."]}}